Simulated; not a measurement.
{"formula": "Ca2MgAl3", "space_group": "R-3m", "property": "relaxed structure and formation energy", "method": {"name": "r²SCAN", "program": "dft", "known_error": "On alloys and other crystals with few anions or none in our tests, it missed measured formation enthalpies by 0.05 eV per atom and volumes by 1.5% on average. Its competing phases and elements may have used any of our builds. Put on one zero, their energies agreed within 0.13 meV per atom in nine of ten, but about one magnetic run in fifty ended in another state."}, "notes": ["A learned potential took the relaxation's first steps, and DFT finished it. No distortion of lower symmetry was looked for, except any that an order of spins or orbitals brings, so the crystal may be unstable against one.", "The hull is built from a list of measured and predicted phases of these elements, in the same method. Most of those were relaxed by a learned potential and then loosely by DFT, which in a few left the potential's cell as it was.", "The states at the Fermi level are averaged over about 0.1 eV.", "The formation energy is relative to fcc Ca, hcp Mg and fcc Al.", "Our list of phases has no other structure of this formula, so none was compared."], "values": {"formation_energy_eV_per_atom": -0.28, "energy_above_hull_meV_per_atom": 25, "cohesive_energy_eV_per_atom": 3.06, "band_gap_eV": 0.0, "states_at_fermi_level_per_eV_per_atom": 0.49, "unenhanced_sommerfeld_coefficient_mJ_per_K2_per_mol_of_atoms": 1.15, "density_g_per_cm3": 2.27, "volume_Å3_per_atom": 22.63, "magnetic_order": "none", "dimensions_of_bonding": 3, "is_polar": false, "nearest_neighbours_Å": {"Mg–Al": 2.88, "Ca–Al": 3.37}, "neighbours": {"Ca": "9 Al (6 at 3.37 and 3 at 3.40 Å), 3 Mg at 3.39 Å and 4 Ca (1 at 3.45 and 3 at 3.56 Å)", "Mg": "6 Al at 2.88 Å and 6 Ca at 3.39 Å [icosahedron]", "Al": "2 Mg at 2.88 Å, 4 Al at 2.89 Å and 6 Ca (4 at 3.37 and 2 at 3.40 Å) [icosahedron]"}, "lowest_mixture_of_other_formulas": [{"formula": "CaAl2", "space_group": "Fd-3m", "share_of_atoms": 0.75, "formation_energy_eV_per_atom": -0.363, "structure_is_from": "the Materials Project"}, {"formula": "CaMg2", "space_group": "P6_3/mmc", "share_of_atoms": 0.25, "formation_energy_eV_per_atom": -0.131, "structure_is_from": "the Materials Project"}], "energy_above_that_mixture_meV_per_atom": 25}, "structure": {"cell": {"a": 5.782, "c": 14.069}, "sites": [["Ca", "6c", 0, 0, 0.3774], ["Mg", "3a", 0, 0, 0], ["Al", "9d", 0.5, 0, 0.5]], "relaxed_in": "r²SCAN", "before_relaxation": {"source": "a calculated one from the Alexandria database", "space_group": "R-3m", "cell": {"a": 5.8, "c": 14.129}, "sites": [["Ca", "6c", 0, 0, 0.3775], ["Mg", "3a", 0, 0, 0], ["Al", "9d", 0.5, 0, 0.5]]}}, "notes_on_the_results": {"notes": ["The relaxed crystal is itself among the listed phases, one from Alexandria.", "No lower state came from starting with parallel or opposed spins."]}, "run_times": {"relaxation_and_ground_state": ["The learned potential PET-MAD, first guess at the structure, which DFT may not use (6 atoms): 9 s on 4 vCPUs (Intel Xeon).", "r²SCAN single point, 8 runs: from 6 s (6 atoms, 6×6×6 k-mesh, light settings) to 12 s (12 atoms, 108 k-points, spin-polarised, light settings) on 4 vCPUs (AMD EPYC), summing to 79 s.", "r²SCAN single point, 2 runs (12 atoms, 108 k-points, spin-polarised, light settings): 6 s each on 16 vCPUs (AMD EPYC).", "r²SCAN relaxation (6 atoms, 7×7×7 k-mesh, 4 steps): 11 s on 4 vCPUs (AMD EPYC).", "r²SCAN relaxation (6 atoms, 9×9×9 k-mesh, 4 steps): 8 s on 16 vCPUs (AMD EPYC).", "r²SCAN single point with band energies (6 atoms, 7×7×7 k-mesh, bands at 189 k-points): 13 s on 4 vCPUs (AMD EPYC).", "Together these used 13 vCPU-minutes."]}}